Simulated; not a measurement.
{"formula": "ScOF", "space_group": "P2_1/c", "property": "effective masses", "method": {"name": "r²SCAN without spin–orbit coupling or phonons, as the bare bands' conductivity masses, averaged over each edge's carriers at 300 K", "program": "The DFT code and BoltzTraP2 26.3.1", "known_error": "We have no test on bands as narrow as its electrons', whose masses depend strongly on the functional, and whose real carriers often hop as small polarons, while in our tests the holes' masses of nine semiconductors were 13% off HSE06's."}, "notes": ["A carrier's mass is the harmonic mean over directions.", "The distance to the next band is the least at one k-point, among the states within 0.1 eV of the edge.", "Values are capped at 50 mₑ. A heavier mass is only rough, and the interpolation's noise can make it far too light.", "Coordinates of k are in the reciprocal axes of the conventional cell.", "The remaining notes are on the crystal's structure and ground state.", "The gap in r²SCAN is typically 20 to 30% too narrow, by our tests."], "caution": "The crystal's structure or ground state is in some doubt; see the notes after the results.", "values": {"electron_mass_mₑ": 3.4, "electron_masses_by_direction_mₑ": {"at 29° from the normal to the bc plane": 2.6, "at 29° from c": 3.5, "along b": 5.0}, "electron_density_of_states_mass_mₑ": 3.5, "effective_density_of_conduction_states_at_300_K_per_cm3": 1.7e+20, "conduction_bottom_at": "zone-boundary point k = (0.5, 0, 0)", "distance_to_the_next_conduction_band_eV": 0.01, "hole_mass_mₑ": 1.8, "hole_masses_by_direction_mₑ": {"along c": 0.78, "along b": 2.7, "normal to the bc plane": "over 50"}, "hole_density_of_states_mass_mₑ": 8.5, "effective_density_of_valence_states_at_300_K_per_cm3": 6.2e+20, "valence_top_at": "zone-boundary point k = (0, 0.5, 0)", "distance_to_the_next_valence_band_eV": 0.0}, "structure": {"cell": {"a": 5.167, "b": 5.146, "c": 5.237, "beta": 99.78}, "sites": [["Sc", "4e", 0.1919, 0.0274, 0.2876], ["O", "4e", 0.0441, 0.7462, 0.5124], ["F", "4e", 0.4424, 0.1725, 0.6597]], "relaxed_in": "r²SCAN", "starting_structure": "a calculated one from the Materials Project"}, "ground_state": {"method": "r²SCAN", "program": "dft", "energy_above_hull_meV_per_atom": 0, "magnetic_order": "none"}, "notes_on_the_results": {"notes": ["Holes, whose edge lies at the zone-boundary point k = (0, 0.5, 0): 0.78 mₑ along c, 2.69 along b and 400 normal to the bc plane, with a harmonic mean of 1.81. Their density-of-states mass, with all bands and valleys, is 8.48 mₑ. Two bands meet at the edge.", "The remaining notes are on the crystal's structure and ground state.", "Learned potentials relaxed some other structures of this formula and put them higher, and DFT didn't calculate them, so one may still be lower."]}, "run_times": {"this_property": ["r²SCAN single point with band energies, 2 runs (12 atoms, 72 k-points): 8 s (bands at 1 k-point) and 21 s (bands at 112 k-points) on 4 vCPUs (AMD EPYC).", "r²SCAN single point with band energies, 4 runs (12 atoms, 72 k-points): from 5 s (bands at 320 k-points) to 7 s (bands at 295 k-points) on 16 vCPUs (AMD EPYC), summing to 24 s.", "BoltzTraP2, band interpolation and Boltzmann transport (12 atoms, 6 bands, 632 irreducible k-points): 8 s on 4 vCPUs (Intel Xeon).", "Together these used 8.9 vCPU-minutes."]}}